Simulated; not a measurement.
{"formula": "VCuSb", "space_group": "I4/mmm", "property": "orbital make-up of the electronic states", "method": {"name": "r²SCAN, with Löwdin's projections of the states", "program": "our DFT code", "known_error": "In our tests on 61 crystals, our DFT code and VASP agreed within 0.05 eV on a centre and 1 point on a share nine times in ten, but another choice of orbitals often changes a share by 10 to 60% of itself, and typically moves a centre by 0.1 eV, or by 0.3 for an early metal's d and 0.7 for a metal's p."}, "notes": ["Our DFT code projects the states on free atoms' orbitals, made orthogonal by Löwdin's method, and our own script averages over energy, so counts and shares are approximate.", "A shell's centre is the mean energy of the middle 80% of its filled states, over all its element's atoms, and its marks are the means around their 10% and 90% points. Its count includes its share of the bonds, so a formally empty shell has one too.", "Energies are from the Fermi level, and states are counted down to −12 eV, or −17 for V 3d, Sb 5s and Sb 5p. A shell may have gaps between its marks, so its centre is a mean and needn't be a level. Weight in a distant band can pull a mark far out, and the centre too.", "Densities of states are of both spins, and are converged to about 5%, except beside narrow peaks and in dips. Those at the Fermi level are averaged over about 0.1 eV, so beside a steep edge they take in its tail.", "The rest of the states lies in shells that aren't named, such as most elements' outer s, or in no orbital, as between the atoms. Most metals' empty p shells aren't projected on, so their neighbours' counts and shares take in part of that weight.", "These states are calculated without spin–orbit coupling, which would split Sb 5p."], "caution": "The crystal's structure or ground state is in some doubt; see the notes after the results.", "values": {"filled_shells": {"V 3d": {"electrons_per_atom": 4.0, "centre_eV": -1.88, "lower_mark_eV": -4.4, "upper_mark_eV": -0.6}, "Cu 3d": {"electrons_per_atom": 9.7, "centre_eV": -3.4, "lower_mark_eV": -4.3, "upper_mark_eV": -2.1}, "Sb 5s": {"electrons_per_atom": 1.7, "centre_eV": -9.76, "lower_mark_eV": -11.4, "upper_mark_eV": -3.6}, "Sb 5p": {"electrons_per_atom": 3.8, "centre_eV": -3.66, "lower_mark_eV": -6.1, "upper_mark_eV": -1.0}}, "states_at_the_fermi_level_per_eV_per_atom": 0.5, "mean_states_per_eV_per_atom_in_ranges_from_the_fermi_level": {"−1.5 to 0 eV": 0.74, "−0.3 to 0 eV": 0.47, "0 to 0.3 eV": 0.51, "0 to 1.5 eV": 0.66}, "shares_at_the_fermi_level_percent": {"V 3d": 52, "Sb 5p": 25, "Cu 3d": 12, "Sb 5s": 4, "the rest": 8}, "states_at_the_fermi_level_per_eV_per_atom_of_its_element": {"V 3d": 0.78, "Cu 3d": 0.18, "Sb 5s": 0.054, "Sb 5p": 0.38}}, "structure": {"cell": {"a": 3.923, "c": 13.074}, "sites": [["V", "4c", 0, 0.5, 0], ["Cu", "4e", 0, 0, 0.1401], ["Sb", "4e", 0, 0, 0.3456]], "relaxed_in": "r²SCAN", "starting_structure": "a calculated one from the Alexandria database"}, "ground_state": {"method": "r²SCAN", "program": "our DFT code", "energy_above_hull_meV_per_atom": 55, "magnetic_order": "antiferromagnetic"}, "notes_on_the_results": {"notes": ["Within 1.5 eV of the Fermi level the density of states, per eV and atom and averaged over about 0.1 eV, is highest (1.32) at −1.35 eV. Within 1.5 eV of the Fermi level it is lowest (0.40) at −0.40 eV.", "The remaining notes are on the crystal's structure and ground state.", "Only some starts reach its moments, and DFT often gives such a metal moments that the real one lacks, so this one's may not be real."]}, "run_times": {"this_property": ["Our DFT code, r²SCAN single point with density of states (6 atoms, 10×10×10 k-mesh, 18×18×18 k-mesh for the density of states, spin-polarised): 1.8 min on 16 vCPUs (Intel Xeon)."]}}